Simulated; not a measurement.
{"formula": "MnAl", "space_group": "P4/mmm", "property": "vacancy", "of": {"defect": "Al vacancy", "charge": 0}, "method": {"name": "r²SCAN supercell, relaxed in a fixed cell", "program": "dft", "known_error": "In 25 pure metals the vacancy's energy was 0.3 eV from the measured one on average and up to 1.1 eV off; no alloy or metallic compound was checked, and of magnetic compounds only two oxides, whose O vacancies were 0.3 and 0.9 eV too high."}, "notes": ["It is in an antiferromagnetic supercell of 64 atoms that repeats every 10.6 Å.", "In the compound the chemical potential of Al is at most its element's, and wherever it is lower, the vacancy costs less by as much.", "The remaining notes are on the crystal's structure and ground state.", "r²SCAN can give a metal moments that are too large, or that the real one lacks, and can choose the wrong order.", "r²SCAN's large moments on Mn made several metals' volumes over 5% too large in our tests."], "caution": "The crystal's structure or ground state is in some doubt; see the notes after the results.", "structure": {"cell": {"a": 2.784, "c": 3.584}, "sites": [["Mn", "1a", 0, 0, 0], ["Al", "1d", 0.5, 0.5, 0.5]], "relaxed_in": "r²SCAN", "starting_structure": "a calculated one from the Materials Project"}, "values": {"formation_energy_with_its_atom_put_in_its_element_eV": 2.75, "the_same_with_no_atom_moved_eV": 2.77, "element_as": "fcc Al (space group Fm-3m)", "change_of_net_moment_muB": 0.0}, "ground_state": {"method": "r²SCAN", "program": "dft", "energy_above_hull_meV_per_atom": 0, "magnetic_order": "antiferromagnetic"}, "notes_on_the_results": {"notes": ["Relaxing moves the nearest atoms: 8 Mn by under 0.01 Å on average; 4 Al by 0.03 Å outwards on average.", "The final run's finer k-points lowered the vacancy's energy by 0.09 eV, which is included. A learned potential (PET-OMat) gave DFT its first guess, and found no other low minimum by pushing the atoms around this vacancy.", "The remaining notes are on the crystal's structure and ground state.", "The crystal's relaxation began in space group Pm-3m with 2 atoms in the primitive cell, and didn't keep that symmetry.", "Against the structure on which the magnetic orders were first compared, the lowest one's relaxation strains the crystal by up to 16.8%."]}, "run_times": {"this_property": ["The learned potential PET-OMat, relaxations of a supercell with a vacancy (63 atoms, 1 defect position): 28 s on 16 vCPUs (AMD EPYC).", "r²SCAN relaxation in a fixed cell, 2 runs (16 k-points, spin-polarised, 4 steps): 43 s (63 atoms) and 60 s (64 atoms) on 16 vCPUs (AMD EPYC).", "r²SCAN single point, 2 runs (4 atoms, spin-polarised): 7 s (256 k-points) and 14 s (3,072 k-points) on 4 vCPUs (AMD EPYC).", "r²SCAN single point, 2 runs (63 atoms, spin-polarised): 41 s (16 k-points) and 2.3 min (192 k-points) on 16 vCPUs (AMD EPYC).", "Together these used 84 vCPU-minutes.", "Its runs, timed or not, include those on the perfect crystal, but not any shared ones behind its element's energy."]}}